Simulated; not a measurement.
{"formula": "Ca2NiGe", "space_group": "R3m", "property": "optical response and colour of a metal", "method": {"name": "r²SCAN+rVV10", "program": "dft", "known_error": "In our tests on 21 metals, its reflectance near 633 nm missed the measured one by 4 percentage points in the median, but by 19 to 28 in copper, TiN and AuAl₂, and in an earlier test by 38 in VN."}, "notes": ["The spectrum is that of independent particles, without local fields or spin–orbit coupling. The free electrons' damping isn't calculated, but taken as 0.1 eV. The transitions between bands are smeared by 0.1 eV, and their lifetimes, which would smooth peaks and dips, are left out.", "A reflectance is a flat surface's at normal incidence, and the colour is that of its mirror reflection in daylight. They and ε are means over polarisations. The film is free-standing and has that mean ε, and the sunlight is AM1.5G. The sphere is far smaller than the wavelength, and a value for a range is a mean over photon energy. The dip is the lowest clear local minimum from 390 to 750 nm, and its place is only rough.", "Local fields would change ε most for light polarised perpendicular to its layers.", "The lowest plasmon is taken as the first energy at which ε₁ rises through zero with an ε₂ under 2, or under 5 if that zero is sharp. The strongest peak of energy loss can lie far higher."], "structure": {"cell": {"a": 4.078, "c": 22.385}, "sites": [["Ca", "3a", 0, 0, 0], ["Ca", "3a", 0, 0, 0.1696], ["Ni", "3a", 0, 0, 0.4177], ["Ge", "3a", 0, 0, 0.7516]], "relaxed_in": "r²SCAN+rVV10", "starting_structure": "a calculated one from the Alexandria database"}, "values": {"unscreened_plasma_energy_of_free_electrons_eV": 3.67, "least_unscreened_plasma_energy_over_polarisations_eV": 2.46, "polarisation_of_plasmon_and_onset": "across c", "lowest_plasmon_eV": 7.06, "interband_onset_eV": null, "reflectance_percent": {"450 nm": 46, "550 nm": 47, "633 nm": 53, "650 nm": 54}, "permittivity_at_633_nm": {"ε1": -4.0, "ε2": 7.5}, "dip_in_reflectance": {"wavelength_nm": 510, "reflectance_percent": 35}, "interband_ε2": {"0.5 eV": 85, "0.75 eV": 28, "1 eV": 23, "1.25 eV": 7.4, "1.5 eV": 6.4, "2 eV": 7.2, "3 eV": 4.5, "5 eV": 4.3}, "plasmonic_quality_−ε1/ε2_at_633_nm": 0.53, "colour_CIELAB": {"L*": 74, "a*": 10, "b*": 3, "C*": 10}, "sunlight_absorbed_by_an_opaque_piece_percent": 41, "daylight_through_a_10_nm_film_percent": 55, "width_of_hyperbolic_range_eV": 0.15, "absorption_of_a_small_sphere_in_water_um2_per_um3": {"400 to 700 nm": 42, "700 to 1350 nm": 8.6}, "mean_interband_ε2_from_800_to_2500_nm": 25}, "ground_state": {"method": "r²SCAN+rVV10", "program": "dft", "energy_above_hull_meV_per_atom": 92, "magnetic_order": "none"}, "notes_on_the_results": {"notes": ["The free electrons' plasma energy is 3.67 eV (4.1 across c and 2.5 along c). The plasmon is given for light polarised across c, where the crystal conducts best. That polarisation's ε₁ first rises through zero at 3.70 eV, but with an ε₂ of 2.8 that is too damped to count as a plasmon. With such a loss a zero counts only if its width is under a fifth of its energy, and this one's width is 0.94 eV. The lowest zero that is sharp, or has little loss, is the plasmon at 7.06 eV. By axis, the lowest plasmons are: 7.06 eV (a zero at 3.70 eV is too damped) across c and 7.58 eV (a zero at 0.31 eV is too damped) along c.", "Up to 8 eV, the mean ε₂ of the transitions between bands has local peaks of 8.6 at 1.7 eV, 7.0 at 2.6 eV and 5.3 at 5.3 eV. For light polarised across c, the ε₂ of the transitions between bands is already over 1 at 0.3 eV, the lowest energy that is looked at, so no onset is given. A clear window, in which it stays under 1 just above the plasmon, is looked for only where the plasmon lies under 5 eV.", "At 633 nm, depending on the polarisation, it reflects 55% across c and 50% along c, a contrast of 5 points.", "Between 0.5 and 5 eV, a small sphere of it in water absorbs with its most prominent peak at 3.37 eV, where its cross-section for each volume is 70 μm² per μm³ and ε is −1.7 + 3.6i for the polarisation that absorbs most. The sphere's plasmon needs ε₁ near −3.5 and a small ε₂.", "From 1.33 eV to 1.48 eV the crystal is hyperbolic: ε₁ is negative for one polarisation and positive for another, and in both larger in size than ε₂. The loss matters least at 1.40 eV, where ε is −18 + 4.8i across c and 8.0 + 5.6i along c. Its lower end is set by the positive ε₁, and just beyond it ε is 4.0 + 4.1i along c. Its upper end is set by the positive ε₁, and just beyond it ε is 11 + 11i along c."]}, "run_times": {"this_property": ["r²SCAN+rVV10 single point with independent-particle optics (4 atoms, 578 k-points, 289-point k-mesh for the optics, 73 bands, k·p interpolation between the k-points): 44 s on 4 vCPUs (AMD EPYC)."]}}